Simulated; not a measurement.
{"formula": "Ni2RhGa", "space_group": "I-4m2", "property": "magnetic ground state among collinear orders", "method": {"name": "r²SCAN", "program": "dft", "known_error": "On metals of V to Ni other than oxides and halides in our tests, it told rightly whether a magnet has a net moment or is an antiferromagnet in 82 of 96, made strong magnets' net moments 14% too large on average, and gave moments to 13 of 22 that have no magnetic order. Its competing phases and elements may have used any of our builds. Put on one zero, their energies agreed within 0.13 meV per atom in nine of ten, but about one magnetic run in fifty ended in another state."}, "notes": ["The moments are spins alone, and a site's is that within a sphere whose radius is about 0.4 of its atom's shortest bond.", "A label such as Ni1 counts that element's sites, in the structure's order.", "Moments that are too large can reverse the polarisation's sign, as they do in iron.", "In our tests r²SCAN made most magnetic metals' net moments too large, a few by over half. A weak moment can be several times too large, and even a large one may not be real."], "caution": "Some of these results are doubtful; see the notes after them.", "structure": {"cell": {"a": 3.78, "c": 6.804}, "sites": [["Ni", "2a", 0, 0, 0], ["Ni", "2c", 0, 0.5, 0.25], ["Rh", "2b", 0, 0, 0.5], ["Ga", "2d", 0, 0.5, 0.75]], "relaxed_in": "r²SCAN", "starting_structure": "a calculated one from the Open Quantum Materials Database"}, "values": {"magnetic_order": "ferromagnetic", "kind_of_order_is_decided_in_this_method": true, "net_moment_μB_per_formula_unit": 1.58, "magnetisation_T": 0.38, "site_moments_μB": {"Ni1": 0.49, "Ni2": 0.86, "Rh": 0.38}, "spin_polarisation_at_fermi_level_percent": -53, "list_of_orders_from_another_structure_or_filling": [{"order": "parallel spins (0.2 to 0.8 μB on Ni and 0.2 μB on Rh)", "energy_meV_per_magnetic_atom": 0}, {"order": "spins opposed in 2/3 of the Ni2–Ni2 pairs at 4.09 Å and 1/3 at 5.79 Å (0.8 μB on only half of the Ni and no moment on Rh)", "energy_meV_per_magnetic_atom": 7.3}, {"order": "spins opposed in 1/8 of the Ni1–Ni2 pairs at 2.51 Å, 1/4 of the Ni2–Ni2 pairs at 4.09 Å and half at 5.79 Å (0.2 to 0.8 μB on Ni and 0.2 μB on Rh)", "energy_meV_per_magnetic_atom": 11.8}]}, "ground_state": {"method": "r²SCAN", "program": "dft", "energy_above_hull_meV_per_atom": 59}, "notes_on_the_results": {"notes": ["By their coarse meshes of k-points, the list's energies can be several meV off.", "The runs in the list of orders had another structure, spin state or filling of the orbitals than the ground state, so their energies don't measure the coupling of its spins.", "The polarisation is averaged over about 0.1 eV, and is negative since it favours the minority spin.", "The crystal's relaxation began in space group F-43m with 4 atoms in the primitive cell, and didn't keep that symmetry.", "This is the lowest state found from six collinear starts. The list's distances and energies, per Ni, are from rougher runs with fewer k-points, on the structure to which parallel spins first relaxed. One opposed order ends in a cell of another shape, which differs from this one by a strain of up to 16%, and lies 84 meV per Ni above this state. That isn't a coupling of the spins. The list leaves out further states, from +13.9 up.", "Parallel spins gain 69 meV per Ni by a distortion that changes the crystal's symmetry, to which an opposed order led."]}}